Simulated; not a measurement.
{"formula": "Ti4Ta2Ge5", "space_group": "Ibam", "property": "orbital make-up of the electronic states", "method": {"name": "r²SCAN, with Löwdin's projections of the states", "program": "our DFT code", "known_error": "In our tests on 61 crystals, our DFT code and VASP agreed within 0.05 eV on a centre and 1 point on a share nine times in ten, but another choice of orbitals often changes a share by 10 to 60% of itself, and typically moves a centre by 0.1 eV, or by 0.3 for an early metal's d and 0.7 for a metal's p."}, "notes": ["Our DFT code projects the states on free atoms' orbitals, made orthogonal by Löwdin's method, and our own script averages over energy, so counts and shares are approximate.", "A shell's centre is the mean energy of the middle 80% of its filled states, over all its element's atoms, and its marks are the means around their 10% and 90% points. Its count includes its share of the bonds, so a formally empty shell has one too.", "Energies are from the Fermi level, and states are counted down to −17 eV. A shell may have gaps between its marks, so its centre is a mean and needn't be a level. Weight in a distant band can pull a mark far out, and the centre too.", "Densities of states are of both spins, and are converged to about 5%, except beside narrow peaks and in dips. Those at the Fermi level are averaged over about 0.1 eV, so beside a steep edge they take in its tail.", "The rest of the states lies in shells that aren't named, such as most elements' outer s, or in no orbital, as between the atoms. Most metals' empty p shells aren't projected on, so their neighbours' counts and shares take in part of that weight.", "These states are calculated without spin–orbit coupling, which would split Ta 5d."], "values": {"filled_shells": {"Ti 3d": {"electrons_per_atom": 2.9, "centre_eV": -1.81, "lower_mark_eV": -5.2, "upper_mark_eV": -0.3}, "Ta 5d": {"electrons_per_atom": 4.2, "centre_eV": -2.79, "lower_mark_eV": -6.8, "upper_mark_eV": -0.7}, "Ge 4s": {"electrons_per_atom": 1.4, "centre_eV": -9.31, "lower_mark_eV": -11.2, "upper_mark_eV": -5.3}, "Ge 4p": {"electrons_per_atom": 3.0, "centre_eV": -3.5, "lower_mark_eV": -6.7, "upper_mark_eV": -1.6}}, "states_at_the_fermi_level_per_eV_per_atom": 0.52, "mean_states_per_eV_per_atom_in_ranges_from_the_fermi_level": {"−1.5 to 0 eV": 0.52, "−0.3 to 0 eV": 0.59, "0 to 0.3 eV": 0.51, "0 to 1.5 eV": 0.74}, "shares_at_the_fermi_level_percent": {"Ti 3d": 73, "Ta 5d": 14, "Ge 4p": 6, "Ge 4s": 1, "the rest": 5}, "states_at_the_fermi_level_per_eV_per_atom_of_its_element": {"Ti 3d": 1.05, "Ta 5d": 0.42, "Ge 4s": 0.01, "Ge 4p": 0.071}}, "structure": {"cell": {"a": 7.945, "b": 16.988, "c": 5.298}, "sites": [["Ti", "8j", 0.1129, 0.143, 0], ["Ti", "8j", 0.2432, 0.4354, 0], ["Ta", "8g", 0, 0.31, 0.25], ["Ge", "4a", 0, 0, 0.25], ["Ge", "8j", 0.0993, 0.5647, 0], ["Ge", "8j", 0.1997, 0.7893, 0]], "relaxed_in": "r²SCAN", "starting_structure": "a calculated one from the Alexandria database"}, "ground_state": {"method": "r²SCAN", "program": "our DFT code", "energy_above_hull_meV_per_atom": 46, "magnetic_order": "none"}, "notes_on_the_results": {"notes": ["Within 1.5 eV of the Fermi level the density of states, per eV and atom and averaged over about 0.1 eV, is highest (1.10) at +1.25 eV. Within 1.5 eV of the Fermi level it is lowest (0.38) at −1.00 eV."]}, "run_times": {"this_property": ["Our DFT code, r²SCAN single point with density of states (22 atoms, 7×7×7 k-mesh, 13×13×13 k-mesh for the density of states): 1.7 min on 16 vCPUs (AMD EPYC)."]}}